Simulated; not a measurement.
{"formula": "La2NiGa10", "space_group": "I4/mmm", "property": "electron–phonon coupling and superconductivity", "method": {"name": "Harmonic phonons and their coupling to the electrons by linear response in r²SCAN, without spin–orbit coupling, and then the isotropic Eliashberg equations, with an assumed μ* of 0.13, the conventional value (arXiv:cond-mat/9604124), which we take at the phonons' root mean square energy", "program": "dft", "known_error": "In our tests on 39 superconductors it gave 0.3 to 5.5 times the measured transition temperature, and typically 1.3 times, on 20 its λ was typically 1.5 times the value inferred from experiment, and a few metals that hardly superconduct, or don't, got transitions of up to 12 K."}, "notes": ["The mesh of phonons stands for a supercell 13 Å wide. The electrons' smearing of 0.4 eV, with which the phonons were calculated, can hide a weak charge-density wave. For the sums over the Fermi surface, the phonons and their coupling were interpolated onto a much denser mesh.", "A transition temperature of zero means that none was found down to 0.1 K."], "caution": "Some of these results are doubtful; see the notes after them.", "structure": {"cell": {"a": 4.342, "c": 26.095}, "sites": [["La", "4e", 0, 0, 0.1428], ["Ni", "2a", 0, 0, 0], ["Ga", "4d", 0, 0.5, 0.25], ["Ga", "4e", 0, 0, 0.3036], ["Ga", "4e", 0, 0, 0.397], ["Ga", "8g", 0, 0.5, 0.0484]], "relaxed_in": "r²SCAN", "starting_structure": "a calculated one from the Materials Project"}, "values": {"electron_phonon_coupling_lambda": 0.27, "lambda_by_the_element_that_moves": {"La": 0.05, "Ni": 0.02, "Ga": 0.2}, "three_lowest_branches_share_of_lambda_percent": 17, "most_strongly_coupled_share_of_the_zone_that_gives_half_of_lambda_percent": 31, "superconducting_temperature_K": 0.0, "superconducting_temperature_at_other_mu_star_K": {"0.10": 0, "0.16": 0}, "superconducting_temperature_anisotropic_K": 0.0, "sommerfeld_coefficient_with_phonon_enhancement_mJ_per_K2_per_mol_of_formula_units": 8.3, "states_of_both_spins_at_fermi_level_per_eV_per_atom": 0.21, "plasma_energy_eV": 3.4, "root_mean_square_fermi_speed_1e6_m_per_s": 0.63, "coupling_weighted_logarithmic_mean_phonon_energy_meV": 12, "coupling_weighted_root_mean_square_phonon_energy_meV": 16, "lambda_times_mean_square_phonon_energy_meV2": 68, "phonon_energy_below_which_half_of_lambda_lies_meV": 12, "highest_phonon_energy_meV": 32}, "ground_state": {"method": "r²SCAN", "program": "dft", "energy_above_hull_meV_per_atom": 0, "magnetic_order": "none"}, "notes_on_the_results": {"notes": ["The density of states is averaged over much less than 0.1 eV, and a mean over that range differs from it.", "With an eighth of the points on the mesh for the Fermi surface, λ comes out 2% higher. The full mesh's density of states is within 3% of the converged one. The phonons' own mesh wasn't refined. The phonons were calculated directly at none of the wavevectors that would double the primitive cell, so an instability there could be missed."]}, "run_times": {"this_property": ["r²SCAN single point, 2 runs (13 atoms): 9 s (49 k-points) and 22 s (400 k-points) on 4 vCPUs (AMD EPYC).", "r²SCAN relaxation (13 atoms, 144 k-points, 3 steps): 9 s on 16 vCPUs (AMD EPYC).", "r²SCAN DFPT electron–phonon coupling with its ground state, Boltzmann resistivity and Eliashberg equations (13 atoms, 243 k-points, 9-point q-mesh, 4,608-point fine k- and q-mesh): 2.0 h on 60 vCPUs (AMD EPYC).", "Together these used 119 vCPU-hours."]}}